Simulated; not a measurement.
{"formula": "NaLiTcF6", "space_group": "P-31c", "property": "refractive index and optical absorption", "method": {"name": "r²SCAN by independent particles, moved to HSE06's gap, without excitons, local fields, phonons or spin–orbit coupling", "program": "dft", "known_error": "We have no test on magnets, and in our tests on 54 other crystals with direct gaps over 1.2 eV, it missed the refractive index measured below the gap by 3% on average."}, "notes": ["In a magnet one shift for all transitions is crude, and those within an ion's own shell, which colour many such crystals, are missing.", "The onsets share the error of HSE06's gap. In our one test on a magnet of a 4d or 5d metal HSE06's gap was about 2 eV wider than the measured one, and in 44 magnetic insulators of 3d metals it missed by 0.7 eV on average.", "Coordinates of k are in the reciprocal axes of the conventional cell.", "The remaining notes are on the crystal's structure and ground state.", "r²SCAN can choose the wrong magnetic order, or give one to a crystal that really has none."], "caution": "The crystal's structure or ground state is in some doubt; see the notes after the results.", "structure": {"cell": {"a": 5.189, "c": 9.749}, "sites": [["Na", "2b", 0, 0, 0], ["Li", "2c", "1/3", "2/3", 0.25], ["Tc", "2d", "2/3", "1/3", 0.25], ["F", "12i", 0.0121, 0.362, 0.6407]], "relaxed_in": "r²SCAN", "starting_structure": "a calculated one from the Alexandria database"}, "values": {"refractive_index_at_long_wavelengths": 1.51, "electronic_permittivity": 2.3, "refractive_index_at_589_nm": 1.53, "refractive_index_at_589_nm_by_polarisation": {"across c": 1.54, "along c": 1.51}, "birefringence_at_long_wavelengths": 0.029, "birefringence_at_589_nm": 0.03, "abbe_number": 57, "onset_of_direct_absorption_at_1_per_μm_eV": 6.0, "onset_above_band_gap_eV": 1.51, "onset_of_direct_absorption_at_10_per_μm_eV": 7.3, "direct_absorption_at_589_nm_per_μm": 0, "efficiency_of_an_ideal_solar_cell_0.5_μm_thick_by_direct_absorption_percent": 0.0}, "ground_state": {"method": "r²SCAN", "program": "dft", "energy_above_hull_meV_per_atom": 8, "magnetic_order": "ferromagnetic", "kind_of_order_is_decided_in_this_method": false}, "notes_on_the_results": {"notes": ["Every transition is moved up by 1.65 eV, which makes the least direct gap 5.90 eV, as in HSE06. The band gap in HSE06 is 4.49 eV, and without a phonon or the flip of a spin nothing is absorbed between the two.", "The transition across r²SCAN's least direct gap, at a point near k = (0.51, −0.02, 0.2), is forbidden or nearly so: its Kane energy 2|p|²/m is under 0.01 eV. The first transition at that point whose mean Kane energy is 1 eV or more lies 1.86 eV higher.", "The polarisations' onsets lie close together: their spread, from where one reaches 1 per μm to where all do, is 0.01 eV.", "Up to 13 eV, the mean ε₂, smoothed by 0.1 eV, has peaks of 3.4 at 7.9 eV, 3.0 at 9.6 eV, 4.1 at 10.4 eV and 2.7 at 11.1 eV.", "The remaining notes are on the crystal's structure and ground state.", "The magnetic order is undecided, since the lowest states are too close to rank with confidence.", "Without a U, the gap in r²SCAN of a compound with moments on an open d shell can be several times too narrow."]}, "run_times": {"this_property": ["HSE06 single point with band energies (18 atoms, 48 k-points, bands at 5 k-points, spin-polarised): 83 s on 16 vCPUs (Intel Xeon).", "r²SCAN single point with independent-particle optics (18 atoms, 196 k-points, 133 bands, k·p interpolation between the k-points, spin-polarised): 31 s on 16 vCPUs (Intel Xeon).", "r²SCAN single point with independent-particle optics (18 atoms, 196 k-points, 1 k-point for the optics, 41 empty bands, spin-polarised): 25 s on 16 vCPUs (Intel Xeon).", "Together these used 37 vCPU-minutes."]}}